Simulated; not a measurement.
{"formula": "CaFeRhGe2", "space_group": "I-4m2", "property": "Bader charges", "method": {"name": "r²SCAN, with Bader's analysis of the density", "program": "our DFT code", "known_error": "In our tests on over 100 crystals, our DFT code's and VASP's mean charges of an element differed by 0.01 e in the median, and by about 0.3 e at most, in perchlorates, where our DFT code's match a calculation with all the electrons."}, "notes": ["A Bader charge is not an oxidation state: in a salt it's usually smaller, and in an alloy it also counts how the atoms share the space.", "Our own script averages the atoms' charges, and gives any maximum of the density on a bond between two like atoms of a non-metal or metalloid to those atoms.", "Electrons between the atoms, as in an electride, count as an atom's unless the density has a maximum there.", "The remaining notes are on the crystal's structure and ground state.", "r²SCAN puts the magnetic metals Cr, Fe and Co too low in energy beside many of their compounds, so one that has been made can seem unstable, most of all where that element is among its competing phases.", "r²SCAN can give a metal moments that are too large, or that the real one lacks, and can choose the wrong order."], "caution": "The crystal's structure or ground state is in some doubt; see the notes after the results.", "structure": {"cell": {"a": 4.046, "c": 10.683}, "sites": [["Ca", "2a", 0, 0, 0], ["Fe", "2c", 0, 0.5, 0.25], ["Rh", "2d", 0, 0.5, 0.75], ["Ge", "4e", 0, 0, 0.3786]], "relaxed_in": "r²SCAN", "starting_structure": "a calculated one, made by putting other elements into a structure from the Materials Project or the Crystallography Open Database and relaxing it with the learned potential PET-OMat"}, "values": {"mean_charges_e": {"Ca": 1.4, "Fe": 0.32, "Rh": -0.77, "Ge": -0.48}, "mean_basin_volumes_Å3": {"Ca": 13.3, "Fe": 13.6, "Rh": 20.3, "Ge": 20.1}}, "ground_state": {"method": "r²SCAN", "program": "our DFT code", "energy_above_hull_meV_per_atom": 53, "magnetic_order": "antiferromagnetic"}, "notes_on_the_results": {"notes": ["The remaining notes are on the crystal's structure and ground state.", "In its magnetic order, a distortion strains the crystal by up to 0.8% and shifts atoms by up to 0.01 Å, which is averaged out in the structure that is given."]}, "run_times": {"this_property": ["Our DFT code, r²SCAN single point with Bader charges (10 atoms, 540 k-points, spin-polarised): 50 s on 16 vCPUs (AMD EPYC)."]}}